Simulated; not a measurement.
{"formula": "CaGa2SiO6", "space_group": "C2/c", "property": "electric field gradients and quadrupole couplings", "method": {"name": "r²SCAN", "program": "dft", "known_error": "In our tests on 74 crystals, 83 quadrupole couplings of various elements lay typically 10% from the measured ones, and within 25% four times in five, though small ones can be far off."}, "notes": ["The gradients are for atoms at rest. Vzz is the tensor's principal value of largest size. A coupling is the size of eQVzz/h, for the isotope's tabulated quadrupole moment Q (Stone, IAEA, INDC(NDS)-0833, 2021). A site's number counts its element's sites in the structure's order.", "The remaining notes are on the crystal's structure and ground state.", "The gap in r²SCAN is typically 20 to 30% too narrow, by our tests."], "caution": "Some of these results are doubtful; see the notes after them.", "structure": {"cell": {"a": 10.602, "b": 8.864, "c": 6.085, "beta": 117.8}, "sites": [["Ca", "4e", 0, 0.1877, 0.25], ["Ga", "8f", 0.1972, 0.4415, 0.1683], ["Si", "4e", 0, 0.8196, 0.25], ["O", "8f", 0.0968, 0.2723, 0.0009], ["O", "8f", 0.1048, 0.077, 0.6838], ["O", "8f", 0.1604, 0.4145, 0.4331]], "relaxed_in": "r²SCAN", "starting_structure": "a calculated one from the Alexandria database"}, "values": {"sites": {"Ca": {"Vzz_1e21_V_per_m2": -3.92, "asymmetry": 0.83, "isotope": "43Ca", "quadrupole_coupling_size_MHz": 3.86, "highest_NQR_line_MHz": 0.767}, "Ga": {"Vzz_1e21_V_per_m2": -9.32, "asymmetry": 0.71, "Vzz_axis": "at 20° to its shortest bond (to O)", "isotope": "69Ga", "quadrupole_coupling_size_MHz": 38.5, "highest_NQR_line_MHz": 20.8}, "Si": {"Vzz_1e21_V_per_m2": 1.26, "asymmetry": 0.61}, "O1": {"Vzz_1e21_V_per_m2": 7.69, "asymmetry": 0.25, "isotope": "17O", "quadrupole_coupling_size_MHz": 4.76, "highest_NQR_line_MHz": 1.41}, "O2": {"Vzz_1e21_V_per_m2": 6.96, "asymmetry": 0.09, "isotope": "17O", "quadrupole_coupling_size_MHz": 4.31, "highest_NQR_line_MHz": 1.29}, "O3": {"Vzz_1e21_V_per_m2": 8.72, "asymmetry": 0.94, "isotope": "17O", "quadrupole_coupling_size_MHz": 5.4, "highest_NQR_line_MHz": 1.44}}}, "ground_state": {"method": "r²SCAN", "program": "dft", "energy_above_hull_meV_per_atom": 73, "magnetic_order": "none"}, "notes_on_the_results": {"notes": ["By Löwdin's projections, Ga's p orbital along the axis of Vzz holds 0.44 electrons, and the two across it 0.40 each on average. These counts move charge from anions to cations, so they compare only between sites with like neighbours, and to about 0.03 electron. In our tests an imbalance of under 0.2 electron followed the gradient poorly.", "Where the asymmetry is near 1, Vzz's sign and axis say little."]}, "run_times": {"this_property": ["r²SCAN single point with electric field gradients (20 atoms, 150 k-points): 8 s on 16 vCPUs (AMD EPYC).", "r²SCAN single point (20 atoms, 150 k-points): 12 s on 16 vCPUs (AMD EPYC).", "Together these used 5.3 vCPU-minutes."]}}